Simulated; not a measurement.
{"formula": "InSn3Se4", "space_group": "P4/mmm", "property": "Mössbauer parameters", "of": {"nucleus": "119Sn"}, "method": {"name": "r²SCAN+rVV10", "program": "dft", "known_error": "In our tests its isomer shifts missed 27 measured ones by 0.12 mm/s on average, and its splittings were typically a quarter off, and too large for tin(II)."}, "notes": ["The parameters are for atoms at rest. Velocities are for the γ ray of 23.87 keV. The splitting has the sign of eQVzz, for the excited level's tabulated quadrupole moment Q of −132 mb (Stone, IAEA, INDC(NDS)-0833, 2021). A site's number counts its element's sites in the structure's order.", "The isomer shift is against CaSnO₃ or SnO₂, from the density at the nucleus by a straight line that is fitted to the measured shifts of 27 sites. How well it ranks similar crystals hasn't been tested.", "Spin–orbit coupling is left out, which can move the gradients at and beside In and Sn. In our tests it moved some heavy elements' by next to nothing, and Bi's in Bi₂Se₃ by over half."], "values": {"sites": {"Sn1": {"isomer_shift_mm_per_s": 3.68, "quadrupole_splitting_mm_per_s": -0.02, "Vzz_1e21_V_per_m2": 0.22, "asymmetry": 0, "Vzz_axis": "along c (towards a neighbouring Se)"}, "Sn2": {"isomer_shift_mm_per_s": 3.65, "quadrupole_splitting_mm_per_s": -0.08, "Vzz_1e21_V_per_m2": 0.94, "asymmetry": 0, "Vzz_axis": "along c (towards a neighbouring Se)"}}, "mean_isomer_shift_mm_per_s": 3.66}, "structure": {"cell": {"a": 4.199, "c": 11.952}, "sites": [["In", "1a", 0, 0, 0], ["Sn", "1b", 0, 0, 0.5], ["Sn", "2h", 0.5, 0.5, 0.2494], ["Se", "1c", 0.5, 0.5, 0], ["Se", "1d", 0.5, 0.5, 0.5], ["Se", "2g", 0, 0, 0.2482]], "relaxed_in": "r²SCAN+rVV10", "starting_structure": "a calculated one from the Alexandria database"}, "ground_state": {"method": "r²SCAN+rVV10", "program": "dft", "energy_above_hull_meV_per_atom": 65, "magnetic_order": "none"}, "notes_on_the_results": {"notes": ["At Sn2, a coarser mesh of k-points changes the quadrupole splitting by 0.01 mm/s.", "By Löwdin's projections, Sn1's valence shell holds 1.88 s and 1.76 p electrons, of which the p orbital along the axis of Vzz holds 0.59 electrons, and the two across it 0.59 each on average; Sn2's valence shell holds 1.87 s and 1.76 p electrons, of which the p orbital along the axis of Vzz holds 0.58 electrons, and the two across it 0.59 each on average. These counts move charge from anions to cations, so they compare only between sites with like neighbours, and to about 0.03 electron. In our tests an imbalance of under 0.2 electron followed the gradient poorly. In a few test crystals an s electron was worth about +3.6 mm/s of shift, and a p electron −0.4.", "The remaining notes are on the crystal's structure and ground state.", "The crystal's relaxation began in space group P4mm with 8 atoms in the primitive cell, and ended within 0.03 Å of the higher symmetry of space group P4/mmm."]}, "run_times": {"this_property": ["r²SCAN+rVV10 single point with electric field gradients, 2 runs (8 atoms): 12 s (968 k-points) and 20 s (1,960 k-points) on 16 vCPUs (Intel Xeon).", "r²SCAN+rVV10 single point (8 atoms, 432 k-points): 66 s on 4 vCPUs (Intel Xeon).", "Together these used 13 vCPU-minutes."]}}